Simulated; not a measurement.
{"what": "Modifying a surface, as before an etch: O replaced by 2 Br, on bare amorphous HfO₂", "coverage": "3 exchanges in the cell, which is 2.5 per nm²", "series": "The coverage changes, through 1, 3 and 6 in the cell.", "method": "Plane-wave PAW DFT in our DFT code, with a smooth cutoff centred on 570 eV, a Γ-centred 2×2 mesh, a dipole correction, and Gaussian smearing of 0.02 eV, extrapolated to zero. Slabs and gases were relaxed in r²SCAN+rVV10. RPBE, rev-vdW-DF2 and HSE06 are single points on the r²SCAN+rVV10 structures and lattice, and of those only rev-vdW-DF2 has dispersion. The cell keeps the untreated lattice, so a modified layer can be strained. Energies have no zero-point, thermal or spin–orbit terms, and none is a barrier. Each slab's energy had a search for lower electronic states, spin-polarised ones included (a lighter one in HSE06). Each gas is the lowest of a few shapes, in each functional's own lowest spin, which needn't be the measured ground state.", "starting_surface": "Hf₂₈H₆O₅₉, over 119.5 Å². The slab was cut from a glass that the learned potential PET-MAD-S 1.6 quenched from the melt, and that r²SCAN+rVV10 relaxed to zero stress. Its lower part is held, and carries three split water molecules. That potential placed the water, and annealed the slab, and r²SCAN+rVV10 then chose among several forms. This is one patch of 1.2 nm² of one glass, whose sites differ from each other and from other patches'.", "search": "Basin hopping with short anneals, on the learned potentials PET-MAD-XS and PET-MAD-S (1.6), which have no spin, tried 5,851 structures, with the added atoms on the surface, in its bonds and beneath it. From the lowest, 200 more were tried on another learned potential. The lowest structures with other added elements were also tried here, first on a learned potential. The surface's own atoms could move, but none was added or lost beyond the exchange, which fixes only the net composition. A structure didn't count if a molecule had come off, if two like added atoms had bonded, if one lay among the held atoms, or if it stood over 6 Å above the starting top. DFT calculated 19 of them and relaxed 11, with PET-MAD-S choosing the optimiser's steps. The lowest in this cell needn't be the real surface's form, nor one that it can reach.", "known_errors": "This surface's values haven't been checked against measurements. On elemental metals, r²SCAN+rVV10 overbound 14 measured adatoms by a mean 12% of their bonds (0.41 eV), and RPBE erred by 5%. Against nine measured enthalpies of reactions among main-group gases, the bare electronic energies were off by a mean 2% (0.16 eV) in r²SCAN+rVV10, 8% in RPBE, 5% in rev-vdW-DF2 and 2% in HSE06. Against four of tungsten's fluorides, which also lack spin–orbit coupling, r²SCAN+rVV10 overbound by a mean 7% (0.9 eV). Removal energies haven't been checked against measurements, and aren't etch rates. They can jump by several eV between coverages, with how well the hole heals. Of about 1,600 whose remaining atoms another calculation also reached, a fifth were over 10% lower with the rest in its lowest known form. RPBE's removal energies can be far below the others'. In one test each on Si, TiN and HfO₂, relaxing the slabs in RPBE at its own volume raised them by 1, 5 and 19% (up to 0.65 eV), which closed under a fifth of that difference. A second search, twice as hard and from another seed, ended over 0.05 eV a cell above or below the first in 3 of 78 plain overlayers, and in 33 of 76 rebuilt layers. Those 33 differed by a median 3% of the mean reaction energy (0.04 eV), and four by over 10%. On the same structures and one k-point, VASP differed from our DFT code by a mean 0.7% in both 173 reaction energies (0.01 eV) and 100 removal energies (0.03 eV). Lower structures can still have been missed. A rebuilt layer's shift of levels depends on the structure that its search ended in, which all the methods share. In 76 such layers a second search moved it by a mean 22% (0.24 eV) in r²SCAN+rVV10, and by up to 2 eV, with a change of sign. It moved 78 plain overlayers' shifts by a mean 4%, and seven of those by 0.05 to 0.5 eV.", "lowest_structure_in_r²SCAN+rVV10": "Back bonds broken in the cell, besides those of the atoms that were exchanged: 1. Added atoms that lie beneath a neighbour: 0. New bonds among the surface's own atoms: 3 Hf–O.", "reaction_energies_eV (negative is downhill)": [{"reaction": "O(surface) + 2 HBr(g) → 2 Br(surface) + H₂O(g)", "mean_from_the_starting_surface": {"r²SCAN+rVV10": -2.05, "RPBE": -0.92, "rev-vdW-DF2": -1.72, "HSE06": -1.64}, "methods_on_its_sign": "they agree", "mean_from_1_to_3_in_the_cell": {"r²SCAN+rVV10": -1.62, "RPBE": -0.5, "rev-vdW-DF2": -1.33, "HSE06": -1.18}}, {"reaction": "O(surface) + Br₂(g) → 2 Br(surface) + 1/2 O₂(g)", "mean_from_the_starting_surface": {"r²SCAN+rVV10": -0.61, "RPBE": 0.49, "rev-vdW-DF2": -0.18, "HSE06": -0.11}, "methods_on_its_sign": "they disagree, though the two with dispersion agree"}], "taking_off_an_atom": {"about": "The energy to take one atom of the surface into the gas, alone or with ligands from within 5 Å. PET-MAD-S ranked up to 12 unlike atoms that have enough within that reach, mostly with only their own and the nearest others, and DFT relaxed what the easiest of those left behind. That had no further search, so each value is an upper bound on its reaction's energy in this cell. A lone atom was taken from a modified site. Bonds and moves are net changes, since a like atom can drop into the hole. Only these products were tried.", "from_this_surface": [{"leaves_as": "HfBr₄(g)", "its_unpaired_electrons_in_r²SCAN+rVV10": 0, "energy_eV": {"r²SCAN+rVV10": 6.32, "RPBE": 2.6, "rev-vdW-DF2": 5.43, "HSE06": 4.71}, "methods_on_the_sign": "they agree", "bonds_cut": {"Hf–O": 3, "Hf–Br": 5}, "net_bonds_gained_by_the_rest": {"Hf–O": -1, "Hf–Br": -1}, "its_ligands": "It had 4 of its 4 ligands already.", "atoms_tried": 3, "largest_move_of_the_rest_Å": 1.25}]}, "the_modified_layer": {"about": "All in r²SCAN+rVV10, as means over each group. For the surface's own atoms, two numbers are the values before and after the modification. Bonds are judged by distance. A back bond joins two of the starting surface's atoms, other than H and terminal groups, and counts as broken once it's 25% longer or another atom has gone into it. ICOHP (more negative for a stronger covalent bond, and not a bond energy) and the bond order ICOBI come from our DFT code's own, still provisional projection, and compare only between bonds of the same elements. Bader's charges are left out where their basins are in doubt. Löwdin's depend on the projection, and show only trends.", "added_atoms": [{"atoms": "5 Br, bonded to 2 Hf", "height_over_those_Å": 1.84, "Bader_charge_e": -0.65, "Löwdin_charge_e": -0.28, "Br–Hf": {"length_Å": 2.804, "range_Å": [2.59, 3.11], "ICOHP_eV": -2.82, "ICOBI": 0.48}}, {"atoms": "1 Br, bonded to 3 Hf", "height_over_those_Å": 1.9, "Bader_charge_e": -0.63, "Löwdin_charge_e": -0.19, "Br–Hf": {"length_Å": 2.902, "range_Å": [2.73, 3.04], "ICOHP_eV": -2.19, "ICOBI": 0.38}}], "lowest_and_highest_added_atom_over_the_starting_top_Å": [-0.29, 0.53], "mean_distance_to_the_nearest_like_added_atom_Å": {"Br": 3.47}, "the_surface's_atoms": [{"atoms": "4 Hf, bonded to 1 Br of the added atoms", "rise_Å": -0.05, "Bader_charge_e": [2.67, 2.66], "change_of_Löwdin_charge_e": -0.08, "back_bonds_an_atom": {"before": 5.8, "kept": 5.2, "lost_in_the_exchange": 0.5, "new": {"O": 0.2}}, "kept_back_bonds": {"to": "O", "length_Å": [2.128, 2.104], "ICOHP_eV": [-4.74, -4.82], "ICOBI": [0.591, 0.587]}}, {"atoms": "1 Hf, bonded to 2 Br of the added atoms", "rise_Å": 0.13, "Bader_charge_e": [2.65, 2.63], "change_of_Löwdin_charge_e": -0.17, "back_bonds_an_atom": {"before": 6.0, "kept": 6.0}, "kept_back_bonds": {"to": "O", "length_Å": [2.146, 2.24], "ICOHP_eV": [-4.62, -3.97], "ICOBI": [0.589, 0.486]}}, {"atoms": "1 Hf, bonded to 3 Br of the added atoms", "rise_Å": 0.24, "Bader_charge_e": [2.67, 2.54], "change_of_Löwdin_charge_e": -0.19, "back_bonds_an_atom": {"before": 6.0, "kept": 4.0, "broken": 1.0, "lost_in_the_exchange": 1.0}, "kept_back_bonds": {"to": "O", "length_Å": [2.127, 2.147], "ICOHP_eV": [-4.7, -4.9], "ICOBI": [0.567, 0.644]}}, {"atoms": "1 Hf, bonded to 4 Br of the added atoms", "rise_Å": -0.26, "Bader_charge_e": [2.66, 2.54], "change_of_Löwdin_charge_e": -0.26, "back_bonds_an_atom": {"before": 5.0, "kept": 2.0, "lost_in_the_exchange": 3.0, "new": {"O": 1.0}}, "kept_back_bonds": {"to": "O", "length_Å": [2.145, 1.986], "ICOHP_eV": [-4.28, -6.16], "ICOBI": [0.514, 0.803]}}], "broken_back_bonds_in_the_cell": 1}, "levels_eV": {"about": "The edges are the highest filled and lowest empty levels on the mesh, from the vacuum over the top face. The whole slab's are often states of its untreated back, so the upper half's take only levels with a third or more of their weight above about the starting slab's middle, and can jump by 1 eV or more as a level crosses that share. They are a thin slab's, which may be surface states, and aren't the bulk's ionisation energy or electron affinity.", "edges": {"r²SCAN+rVV10": {"before": {"whole_slab": [-7.07, -2.8], "upper_half": [-7.07, -2.8]}, "after": {"whole_slab": [-6.94, -3.33], "upper_half": [-6.94, -3.33]}}, "HSE06": {"before": {"whole_slab": [-7.76, -2.43], "upper_half": [-7.76, -2.43]}, "after": {"whole_slab": [-7.42, -2.96], "upper_half": [-7.42, -2.96]}}}, "rise_of_the_vacuum_level_over_the_held_atoms'_potential": {"r²SCAN+rVV10": 0.39, "RPBE": 0.41, "rev-vdW-DF2": 0.31, "HSE06": 0.37}}, "other_structures": {"others_that_r²SCAN+rVV10_relaxed_to_within_0.01_to_0.2_eV_a_cell": 3, "some_with_other_sites_or_bonds (which needn't be the next lowest)": [{"r²SCAN+rVV10_energy_above_this_one_eV_a_cell": 0.35, "added_atoms": "2 Br bonded to 1 Hf; 2 Br bonded to 2 Hf; 2 Br bonded to 3 Hf. Broken bonds of the surface's own: 5. New ones: 3."}, {"r²SCAN+rVV10_energy_above_this_one_eV_a_cell": 1.19, "added_atoms": "4 Br bonded to 2 Hf; 1 Br bonded to 1 Hf; 1 Br bonded to 3 Hf. Broken bonds of the surface's own: 0."}]}, "structure": {"about": "Relaxed in r²SCAN+rVV10, in Cartesian Å, and without its 58 deepest atoms.", "cell": [[11.045, 0.0, 0.0], [-0.301, 10.819, 0.0], [0.0, 0.0, 31.0]], "added": ["Br 2.91 3.22 13.67", "Br 3.34 6.70 13.62", "Br 6.28 3.28 13.61", "Br 6.44 10.50 13.40", "Br 2.95 10.50 13.37", "Br 10.45 2.86 12.86"], "others": ["O 6.11 6.17 12.30", "Hf 4.83 1.48 12.07", "Hf 4.72 4.86 12.03", "O 0.98 8.60 11.80", "O 1.04 5.05 11.67", "O 9.57 6.78 11.64", "Hf 1.97 6.85 11.33", "O 9.61 10.48 11.31", "Hf 1.78 3.16 11.19", "Hf 7.58 6.59 11.16", "Hf 7.94 0.13 11.15", "O 6.48 1.75 11.02", "O 3.91 2.93 11.00", "O 1.61 1.15 10.99", "O 7.93 8.67 10.86", "O 3.44 5.49 10.75", "Hf 10.18 8.55 10.75", "Hf 2.21 10.05 10.72", "O 8.32 4.71 10.70", "Hf 10.33 5.06 10.65", "O 4.39 0.18 10.63", "O 3.05 8.16 10.22", "O 8.82 1.73 10.22", "O -0.03 3.11 10.03", "Hf 10.75 1.04 9.97", "O 5.75 4.31 9.93", "O 0.43 6.87 9.91", "O 0.44 9.87 9.70", "Hf 7.43 3.12 9.63", "O 6.67 10.42 9.53", "O 6.75 6.87 9.38", "O 2.12 3.84 9.20"]}, "run_times": ["r²SCAN+rVV10 relaxation of the starting surface in our DFT code, with other functionals' single points (93 atoms): 1,091 s on 16 vCPUs (AMD EPYC).", "r²SCAN+rVV10 relaxations of a gas in our DFT code, with other functionals' single points, 5 runs (2 to 5 atoms): 143 to 800 s each on 8 vCPUs (AMD EPYC).", "relaxations with the treatment undone, on the learned potential PET-MAD-S (1.6): 156 s on 16 vCPUs (AMD EPYC).", "HSE06 single points in our DFT code, from r²SCAN+rVV10's states (93 atoms): 49 s on one H200.", "basin hopping on the learned potentials PET-MAD-XS and PET-MAD-S (1.6), 2 runs (96 atoms): 1,934 to 1,964 s each on 16 vCPUs (AMD EPYC).", "random changes to structures, with no calculation: 8 s on 4 vCPUs (AMD EPYC).", "relaxations with a learned potential, and not DFT, 2 runs (96 atoms): 2 to 28 s each on one shared H100.", "r²SCAN+rVV10 relaxations of a coverage's candidates in our DFT code, with other functionals' single points (96 atoms): 2,944 s on 16 vCPUs (AMD EPYC).", "r²SCAN+rVV10 relaxations of the surfaces that products leave behind, in our DFT code, with other functionals' single points (91 atoms): 825 s on 16 vCPUs (AMD EPYC).", "HSE06 single points in our DFT code, from r²SCAN+rVV10's states (96 atoms): 6,587 s on 32 vCPUs (Intel Xeon)."]}